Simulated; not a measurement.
{"formula": "Ag2ZnSnS4", "space_group": "I-4", "property": "piezoelectric response", "method": {"name": "r²SCAN, from the Berry phases and stresses of strained cells, the Born charges and the vibrations at Γ, at 0 K", "program": "dft", "known_error": "In our tests of r²SCAN on three crystals like wurtzite, d₃₃ was 2 to 20% from the measured one, and a soft crystal's coefficients, or those whose electrons' and atoms' parts largely cancel, can be much further off."}, "notes": ["The coefficients are the independent ones of one domain, in Voigt's notation, with x along a and y in the plane of a and b. e is for a held strain, and d for a free crystal.", "The values leave out spin–orbit coupling.", "The remaining notes are on the crystal's structure and ground state.", "r²SCAN puts Cu's and Ag's filled d levels too high, so such a compound's gap is typically 0.6 to 1.1 eV too narrow, and can close."], "values": {"largest_longitudinal_e_C_per_m2": 0.35, "largest_longitudinal_d_pC_per_N": 7.7, "largest_shear_d_pC_per_N": 16.2, "size_of_hydrostatic_d_pC_per_N": 0.0, "largest_longitudinal_g_mV_m_per_N": 86.4, "largest_thickness_coupling_k2_percent": 1.5, "largest_shear_thickness_coupling_k2_percent": 6.4, "largest_clamped_film_e31f_C_per_m2": 0.39, "largest_harvesting_figure_GPa": 1.8, "e_C_per_m2": {"e14": 0.35, "e15": -0.02, "e31": 0.0, "e36": 0.21}, "d_pC_per_N": {"d14": 16.2, "d15": -0.8, "d31": 0.3, "d36": 7.8}, "elastic_constants_GPa": {"C11": 77.5, "C12": 55.9, "C13": 54.7, "C33": 71.7, "C44": 21.7, "C66": 27.4, "C16": -0.6}}, "structure": {"cell": {"a": 5.818, "c": 10.861}, "sites": [["Ag", "2a", 0, 0, 0], ["Ag", "2c", 0, 0.5, 0.25], ["Zn", "2b", 0, 0, 0.5], ["Sn", "2d", 0, 0.5, 0.75], ["S", "8g", 0.2238, 0.2448, 0.6213]], "relaxed_in": "r²SCAN", "starting_structure": "a calculated one from the Alexandria database"}, "ground_state": {"method": "r²SCAN", "program": "dft", "energy_above_hull_meV_per_atom": 0, "magnetic_order": "none"}, "notes_on_the_results": {"notes": ["The longitudinal e is largest in size along (x, y, z) = (0.58, 0.58, 0.58), at +0.35 C/m². Of that, −0.65 comes from the electrons with the atoms held, and +1.00 from the atoms' shifts.", "A plate's most nearly longitudinal thickness vibration has a coupling k² of up to 1.5%, with the plate's normal along (x, y, z) = (0.57, 0.57, 0.59). Along it, the static permittivity with the cell held is 9.6, and the stiffness against stretching is 93 GPa. A shear thickness vibration's k² is up to 6.4%, with the normal along (x, y, z) = (0.69, 0.72, 0.00). Its motion is along (x, y, z) = (0.00, 0.00, 1.00), with an e of 0.35 C/m² in size and a stiffness at zero field of 21.7 GPa. The static permittivity along that normal is 9.5.", "In a film that its substrate holds in the plane, the transverse coefficient e₃₁,f, which is the charge on its faces for a stretch in the plane, is up to 0.39 C/m² in size, with the film's normal along (x, y, z) = (0.56, 0.56, 0.61). With that normal, e₃₁,f is −0.39 C/m² for a stretch along (x, y, z) = (−0.34, −0.51, 0.79), against −0.31 for one across that. Of the −0.39, +0.62 comes from the electrons with the atoms held, and −1.01 from the atoms' shifts. The harvesting figure e₃₁,f²/ε is up to 1.8 GPa, with the normal along (x, y, z) = (0.56, 0.56, 0.60), where the film's relative permittivity is 9.8.", "In size, the largest longitudinal d is 7.7 pC/N, along (x, y, z) = (0.58, 0.58, 0.58). The largest voltage coefficient g of a plate with electrodes on its faces, which is d over the free crystal's permittivity, both along its normal, is 86.4 mV m/N, along (x, y, z) = (0.58, 0.58, 0.58). The largest shear coefficient of any cut is 16.2 pC/N in size, with the field along a, and the shear in the plane normal to the field. The crystal isn't polar, so an equal pressure on all sides gives no polarisation."]}, "run_times": {"this_property": ["r²SCAN DFPT Γ-point phonons, permittivity and Born charges with their ground state (8 atoms, 128 k-points, 432-point k-mesh for the density and further k-points of its own for the field's response): 92 s on 16 vCPUs (AMD EPYC).", "r²SCAN single point with Berry-phase polarisation (8 atoms, 8×8×8 k-mesh): 60 s on 4 vCPUs (AMD EPYC).", "r²SCAN single point with Berry-phase polarisation, 4 runs (8 atoms, 8×8×8 k-mesh): 32 to 52 s each on 16 vCPUs (AMD EPYC), summing to 2.9 min.", "Together these used 74 vCPU-minutes."]}}